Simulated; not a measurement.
{"formula": "Ti2V4Si3C3", "space_group": "C2/c", "property": "orbital make-up of the electronic states", "method": {"name": "r²SCAN, with Löwdin's projections of the states", "program": "our DFT code", "known_error": "In our tests on 61 crystals, our DFT code and VASP agreed within 0.05 eV on a centre and 1 point on a share nine times in ten, but another choice of orbitals often changes a share by 10 to 60% of itself, and typically moves a centre by 0.1 eV, or by 0.3 for an early metal's d and 0.7 for a metal's p."}, "notes": ["Our DFT code projects the states on free atoms' orbitals, made orthogonal by Löwdin's method, and our own script averages over energy, so counts and shares are approximate.", "A shell's centre is the mean energy of the middle 80% of its filled states, over all its element's atoms, and its marks are the means around their 10% and 90% points. Its count includes its share of the bonds, so a formally empty shell has one too.", "Energies are from the Fermi level, and states are counted down to −17 eV. A shell may have gaps between its marks, so its centre is a mean and needn't be a level. Weight in a distant band can pull a mark far out, and the centre too.", "Densities of states are of both spins, and are converged to about 5%, except beside narrow peaks and in dips. Those at the Fermi level are averaged over about 0.1 eV, so beside a steep edge they take in its tail.", "The rest of the states lies in shells that aren't named, such as most elements' outer s, or in no orbital, as between the atoms. Most metals' empty p shells aren't projected on, so their neighbours' counts and shares take in part of that weight."], "values": {"filled_shells": {"Ti 3d": {"electrons_per_atom": 2.9, "centre_eV": -2.89, "lower_mark_eV": -7.4, "upper_mark_eV": -0.6}, "V 3d": {"electrons_per_atom": 3.9, "centre_eV": -2.87, "lower_mark_eV": -6.8, "upper_mark_eV": -0.4}, "Si 3p": {"electrons_per_atom": 2.9, "centre_eV": -4.03, "lower_mark_eV": null, "upper_mark_eV": -1.7}, "C 2p": {"electrons_per_atom": 3.3, "centre_eV": -4.39, "lower_mark_eV": -5.9, "upper_mark_eV": -3.0}}, "states_at_the_fermi_level_per_eV_per_atom": 0.53, "mean_states_per_eV_per_atom_in_ranges_from_the_fermi_level": {"−1.5 to 0 eV": 0.4, "−0.3 to 0 eV": 0.48, "0 to 0.3 eV": 0.61, "0 to 1.5 eV": 0.67}, "shares_at_the_fermi_level_percent": {"V 3d": 68, "Ti 3d": 20, "Si 3p": 7, "C 2p": 2, "the rest": 3}, "states_at_the_fermi_level_per_eV_per_atom_of_its_element": {"Ti 3d": 0.62, "V 3d": 1.07, "Si 3p": 0.15, "C 2p": 0.052}}, "structure": {"cell": {"a": 8.852, "b": 5.118, "c": 12.696, "beta": 103.56}, "sites": [["Ti", "8f", 0.0485, 0.0824, 0.8988], ["V", "8f", 0.1129, 0.4144, 0.0883], ["V", "8f", 0.2216, 0.4176, 0.4116], ["Si", "4e", 0, 0.5395, 0.25], ["Si", "8f", 0.188, 0.1041, 0.2502], ["C", "4c", 0.25, 0.25, 0], ["C", "8f", 0.0838, 0.2514, 0.5]], "relaxed_in": "r²SCAN", "starting_structure": "a calculated one from the Open Quantum Materials Database"}, "ground_state": {"method": "r²SCAN", "program": "our DFT code", "energy_above_hull_meV_per_atom": 56, "magnetic_order": "none"}, "notes_on_the_results": {"notes": ["Part of Si 3p lies far down, among the s bands, which pull its lower mark down to −8.6 eV, so that isn't given as a value.", "Within 1.5 eV of the Fermi level the density of states, per eV and atom and averaged over about 0.1 eV, is highest (0.87) at the upper end of that range. Within 1.5 eV of the Fermi level it is lowest (0.33) at −1.45 eV."]}, "run_times": {"this_property": ["Our DFT code, r²SCAN single point with density of states (24 atoms, 8×8×8 k-mesh, 15×15×15 k-mesh for the density of states): 4.7 min on 16 vCPUs (AMD EPYC)."]}}